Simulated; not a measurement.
{"formula": "Cr2Al", "space_group": "I4/mmm", "property": "magnetic moments under pressure", "method": {"name": "r²SCAN, from cells of slightly less and more volume with the shape and atoms relaxed, at 0 K", "program": "dft", "known_error": "In our tests of r²SCAN on three strongly magnetic metals, the net moment's fall with pressure was within 12% of the measured one in two of them, but three times too small in YFe₂, and in 29 crystals whose d ln m/d ln V was 1 or more, another meta-GGA found no magnetic order in half, and typically differed by a factor of two in the rest."}, "notes": ["r²SCAN can give V, Cr or Mn moments that are too large, or that the real metal lacks, and may then make it far too soft. In one test, on ten metals in which a third or more of the atoms were of those elements and had at least 1 μB, three bulk moduli were 24 to 43% below the measured ones, and the rest within 18%.", "The remaining notes are on the crystal's structure and ground state.", "r²SCAN puts the magnetic metals Cr, Fe and Co too low in energy beside many of their compounds, so one that has been made can seem unstable, most of all where that element is among its competing phases.", "r²SCAN can give a metal moments that are too large, or that the real one lacks, and can choose the wrong order."], "values": {"log_moment_slope_with_log_volume": 1.62, "hydrostatic_bulk_modulus_GPa": 117}, "structure": {"cell": {"a": 3.01, "c": 8.852}, "sites": [["Cr", "4e", 0, 0, 0.3253], ["Al", "2a", 0, 0, 0]], "relaxed_in": "r²SCAN", "starting_structure": "a calculated one from the Materials Project"}, "ground_state": {"method": "r²SCAN", "program": "dft", "energy_above_hull_meV_per_atom": 15, "magnetic_order": "antiferromagnetic"}, "notes_on_the_results": {"notes": ["With 2% less and more volume (steps of 0.02 in ln V), and the shape and atoms relaxed, in the same magnetic order, the pressure changes by +2.48 and −2.20 GPa, which is a bulk modulus of 117 GPa. Each 1% of volume changes a by 0.29% and c by 0.41%.", "The integral of the spin density's size, which is 1.81 μB per atom, changes by −3.23% when squeezed and by +3.25% when stretched, so d ln m/d ln V is 1.62."]}, "run_times": {"this_property": ["r²SCAN relaxation in a fixed cell, 5 runs (6 atoms, 1,024 k-points, spin-polarised): from 7 s (1 step) to 37 s (3 steps) on 16 vCPUs (AMD EPYC), summing to 78 s."]}}